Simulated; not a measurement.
{"material": "Ag(111) on GaPO₄(01−12) (berlinite structure)", "family": "metal films on oxides and halides", "design": {"metal": "Ag(111)", "substrate": "GaPO4(01-12)"}, "interface": "Ag(111) on GaPO₄(01−12) (berlinite structure)", "metal_structure": "fcc", "model": "A clean film on a clean face, at 0 K. It is strained to a common cell with at least six of its atoms to a layer, and never to a smaller one or a multiple of that, even where the two lattices match, so it usually meets the face at many different sites. The work of adhesion is the work to part them, or twice the metal's surface energy if that is less. The contact angle follows from it by the Young–Dupré equation.", "method": "r²SCAN+rVV10 with PAW at 450 eV, in the DFT code. The learned potential PET-MAD searched for the face's reconstruction and the film's placing, and DFT relaxed the lowest that it found, with the ceramic's lower half held and the film's outer layers rigid. There is no dipole correction. Each material's crystal and surface energy, and an insulator's band edges, were calculated once beforehand, and aren't among this design's timed runs.", "check_against_measurements": {"summary": "The work of adhesion was compared with published wetting, mostly read at second hand (Harding 1970, Ogino 1973, Li 1992, Gladkikh 2015, and others). Nearly all is of liquid drops, whose works were divided by 0.78, the median ratio of the liquids' measured tensions to the calculated surface energies. On 46 pairs, changes were 0.73 J/m² off, against 0.84 for predicting none, but changes of substrate alone were no better than predicting none, and Fe, Co and Ni on silica came out about 1 J/m² too low. So the least change is supported only for a change of metal. A single contact angle, fitted to all pairs, does better, at 0.60. Pairs that reacted in the laboratory were left out, though some are allowed here, such as Ti on MgO. The angle was not scored, and the height and the barrier are unchecked. Three pairs that were found later, on Y₂O₃ and BaTiO₃, were missed by 0.4 to 0.6 J/m², and leave those figures nearly as they are. Only 16 of the listed crystals were compared, so the rest are unchecked, as are films of Sb, Bi and compounds.", "properties": {"work of adhesion": {"bar": "missed, with an error in a change of 0.73 J/m² where at most 0.45 was allowed, and 73% of signs right where 80% were needed", "least_change_taken_as_resolved": "0.8 J/m²"}}, "failed": {"a work of adhesion's change between two substrates": "an error in a change of 0.68 J/m², against a bar of 0.45 and 0.60 for predicting no change"}}, "known_limit": "The work to part is the strained film's, while the metal's surface energy is the unstrained one. The contact angle, the cap on the work of adhesion and any interface energy therefore mix the two, and may be biased where the strain changes the film's area by over 5%, as it does in this cell. The size of that bias wasn't calculated.", "work_of_adhesion_J_per_m2": 0.71, "work_to_part_J_per_m2": 0.71, "work_to_part_before_sides_relax_J_per_m2": 1.42, "work_to_part_by_PET_MAD_J_per_m2": 0.44, "given_back_as_sides_relax_J_per_m2": {"film": 0.01, "ceramic": 0.7}, "contact_angle_degrees": 115, "metal_surface_energy_J_per_m2": 1.24, "ceramic_surface_energy_mean_of_both_faces_J_per_m2": 1.03, "first_layer_above_highest_ceramic_atom_angstrom": 1.99, "first_layer_to_nearest_ceramic_atom": {"Ag–O": {"least_angstrom": 2.35, "mean_angstrom": 2.88, "film_atoms": 10, "film_atoms_near_the_least": 3, "near_means_within_angstrom": 0.35}, "Ag–Ga": {"least_angstrom": 2.68, "mean_angstrom": 3.67, "film_atoms": 10, "film_atoms_near_the_least": 3, "near_means_within_angstrom": 0.35}, "Ag–P": {"least_angstrom": 3.34, "mean_angstrom": 3.79, "film_atoms": 10, "film_atoms_near_the_least": 3, "near_means_within_angstrom": 0.35}}, "in_the_top_angstrom_of_a_cell_of_the_bare_face": "5 O", "area_angstrom2": 67.1, "film_principal_strains": [-0.0293, -0.0383], "angle_as_laid_between_film_shortest_in_plane_bond_and_face_shortest_repeat_degrees": 29.8, "k_mesh": [5, 2, 1], "electron_barrier_with_HSE06_edges_eV": 2.53, "ceramic_HSE06_gap_on_its_mesh_eV": 6.73, "barrier_range_over_the_middle_atoms_eV": 0.61, "barrier_definition": "The bulk's HSE06 conduction edge, lined up on the electrostatic potential at the slab's middle atoms, less the slab's r²SCAN+rVV10 Fermi level. The range is the span of those atoms' line-ups. That span is between single sites of a thin, relaxed slab, and isn't the mean's error. In 173 test designs the innermost atoms alone moved the mean by at most about 0.25 eV.", "bulk_HSE06_and_r2SCAN_edges_seconds_on_16_CPUs": 39, "crystals": ["GaPO₄ is indexed in P3121, with a = 4.845 Å, c = 11.027 Å, as DFT relaxed it. It started from the Crystallography Open Database's entry 1518035, which PET-MAD relaxed first."], "structure_relaxed_by_PET_MAD": {"cell_angstrom": [[4.845, 0.0, 0.0], [0.0, 13.857, 0.0], [0.0, 0.0, 29.256]], "elements": ["O", "O", "O", "O", "Ga", "P", "O", "O", "Ga", "P", "O", "O", "P", "Ga", "O", "O", "O", "O", "O", "O", "O", "O", "Ga", "P", "O", "O", "Ga", "P", "O", "O", "P", "Ga", "O", "O", "O", "O", "O", "O", "O", "O", "Ga", "P", "O", "O", "Ga", "P", "O", "O", "P", "Ga", "O", "O", "O", "O", "Ag", "Ag", "Ag", "Ag", "Ag", "Ag", "Ag", "Ag", "Ag", "Ag", "Ag", "Ag", "Ag", "Ag", "Ag", "Ag", "Ag", "Ag", "Ag", "Ag", "Ag", "Ag", "Ag", "Ag", "Ag", "Ag", "Ag", "Ag", "Ag", "Ag", "Ag", "Ag", "Ag", "Ag", "Ag", "Ag", "Ag", "Ag", "Ag", "Ag"], "positions_angstrom": [[3.423, 12.635, 5.5], [2.491, 5.379, 5.709], [3.351, 7.735, 6.13], [0.711, 1.066, 6.092], [3.597, 4.092, 6.609], [2.58, 11.627, 6.325], [2.189, 10.275, 5.687], [2.703, 2.506, 6.592], [4.74, 13.369, 6.599], [2.809, 6.449, 6.788], [3.576, 11.097, 7.419], [0.46, 3.511, 6.568], [1.225, 2.236, 6.932], [3.256, 9.304, 7.031], [1.346, 12.3, 6.93], [3.885, 5.675, 7.597], [1.622, 6.862, 7.692], [3.688, 13.845, 8.04], [1.105, 1.915, 8.437], [3.729, 8.66, 8.71], [0.649, 10.251, 9.437], [3.189, 3.619, 9.442], [1.326, 6.473, 9.5], [3.752, 13.405, 9.506], [3.016, 12.082, 9.761], [0.376, 4.962, 9.894], [2.193, 2.157, 9.899], [4.608, 9.086, 9.899], [0.376, 13.209, 9.904], [2.998, 6.076, 10.155], [3.762, 4.769, 10.297], [1.332, 11.707, 10.328], [3.154, 0.683, 10.359], [0.687, 7.946, 10.316], [3.703, 9.419, 11.107], [1.266, 2.507, 11.458], [3.709, 4.339, 11.805], [1.401, 11.223, 12.106], [3.224, 12.686, 13.067], [1.088, 6.124, 12.055], [3.647, 8.881, 12.845], [1.375, 1.947, 12.898], [0.537, 0.7, 13.102], [2.738, 7.368, 13.499], [0.302, 4.639, 12.883], [2.209, 11.574, 13.369], [2.819, 1.723, 13.32], [0.485, 8.325, 13.344], [1.256, 7.004, 13.315], [3.816, 0.294, 14.064], [0.812, 3.144, 13.77], [3.004, 10.278, 13.808], [1.303, 11.934, 14.531], [0.69, 5.957, 14.339], [5.019, 3.074, 16.445], [2.585, 1.701, 16.451], [5.023, 5.845, 16.632], [2.607, 4.456, 16.576], [5.031, 8.619, 16.575], [2.617, 7.238, 16.593], [5.002, 11.379, 16.493], [2.606, 9.988, 16.46], [4.967, 14.179, 16.496], [2.588, 12.806, 16.439], [1.756, 3.054, 18.932], [4.18, 1.686, 18.968], [1.769, 5.841, 19.003], [4.193, 4.446, 18.968], [1.769, 8.634, 18.972], [4.192, 7.232, 19.005], [1.762, 11.398, 18.904], [4.181, 10.022, 18.933], [1.752, 14.152, 18.909], [4.178, 12.773, 18.936], [3.358, 3.065, 21.404], [0.935, 1.679, 21.404], [3.358, 5.836, 21.404], [0.935, 4.45, 21.404], [3.358, 8.608, 21.404], [0.935, 7.222, 21.404], [3.358, 11.379, 21.404], [0.935, 9.993, 21.404], [3.358, 14.15, 21.404], [0.935, 12.764, 21.404], [4.973, 3.065, 23.756], [2.55, 1.679, 23.756], [4.973, 5.836, 23.756], [2.55, 4.45, 23.756], [4.973, 8.607, 23.756], [2.55, 7.222, 23.756], [4.973, 11.379, 23.756], [2.55, 9.993, 23.756], [4.973, 14.15, 23.756], [2.55, 12.764, 23.756]]}, "structure_relaxed_by_DFT": {"cell_angstrom": [[4.845, 0.0, 0.0], [0.0, 13.857, 0.0], [0.0, 0.0, 29.256]], "elements": ["O", "O", "O", "O", "Ga", "P", "O", "O", "Ga", "P", "O", "O", "P", "Ga", "O", "O", "O", "O", "O", "O", "O", "O", "Ga", "P", "O", "O", "Ga", "P", "O", "O", "P", "Ga", "O", "O", "O", "O", "O", "O", "O", "O", "Ga", "P", "O", "O", "Ga", "P", "O", "O", "P", "Ga", "O", "O", "O", "O", "Ag", "Ag", "Ag", "Ag", "Ag", "Ag", "Ag", "Ag", "Ag", "Ag", "Ag", "Ag", "Ag", "Ag", "Ag", "Ag", "Ag", "Ag", "Ag", "Ag", "Ag", "Ag", "Ag", "Ag", "Ag", "Ag", "Ag", "Ag", "Ag", "Ag", "Ag", "Ag", "Ag", "Ag", "Ag", "Ag", "Ag", "Ag", "Ag", "Ag"], "positions_angstrom": [[3.423, 12.635, 5.5], [2.491, 5.379, 5.709], [3.351, 7.735, 6.13], [0.711, 1.066, 6.092], [3.597, 4.092, 6.609], [2.58, 11.627, 6.325], [2.189, 10.275, 5.687], [2.703, 2.506, 6.592], [4.74, 13.369, 6.599], [2.809, 6.449, 6.788], [3.576, 11.097, 7.419], [0.46, 3.511, 6.568], [1.225, 2.236, 6.932], [3.256, 9.304, 7.031], [1.346, 12.3, 6.93], [3.885, 5.675, 7.597], [1.622, 6.862, 7.692], [3.688, 13.845, 8.04], [1.105, 1.915, 8.437], [3.729, 8.66, 8.71], [0.649, 10.251, 9.437], [3.189, 3.619, 9.442], [1.326, 6.473, 9.5], [3.752, 13.405, 9.506], [3.016, 12.082, 9.761], [0.376, 4.962, 9.894], [2.193, 2.157, 9.899], [4.608, 9.086, 9.899], [0.376, 13.209, 9.904], [3.004, 6.081, 10.128], [3.762, 4.772, 10.302], [1.33, 11.706, 10.346], [3.158, 0.688, 10.345], [0.698, 7.951, 10.297], [3.697, 9.413, 11.094], [1.222, 2.484, 11.416], [3.699, 4.361, 11.804], [1.37, 11.21, 12.102], [3.187, 12.707, 13.01], [1.099, 6.134, 12.019], [3.654, 8.908, 12.853], [1.344, 1.947, 12.87], [0.506, 0.704, 13.092], [2.748, 7.383, 13.459], [0.296, 4.669, 12.889], [2.192, 11.589, 13.359], [2.794, 1.727, 13.264], [0.504, 8.351, 13.287], [1.266, 7.024, 13.273], [3.777, 0.296, 14.069], [0.797, 3.154, 13.727], [3.011, 10.308, 13.792], [1.287, 11.945, 14.515], [0.693, 5.991, 14.302], [5.048, 3.074, 16.481], [2.618, 1.689, 16.409], [5.041, 5.846, 16.614], [2.634, 4.451, 16.553], [5.051, 8.606, 16.544], [2.636, 7.23, 16.563], [5.02, 11.362, 16.504], [2.626, 9.98, 16.474], [5.0, 14.173, 16.449], [2.62, 12.803, 16.436], [1.786, 3.048, 18.894], [4.201, 1.681, 18.931], [1.791, 5.841, 18.956], [4.214, 4.444, 18.932], [1.786, 8.627, 18.932], [4.212, 7.232, 18.962], [1.789, 11.401, 18.879], [4.205, 10.018, 18.905], [1.765, 14.155, 18.87], [4.198, 12.772, 18.9], [3.368, 3.073, 21.332], [0.945, 1.687, 21.332], [3.368, 5.844, 21.332], [0.945, 4.458, 21.332], [3.368, 8.615, 21.332], [0.945, 7.23, 21.332], [3.368, 11.387, 21.332], [0.945, 10.001, 21.332], [3.368, 14.158, 21.332], [0.945, 12.772, 21.332], [4.983, 3.073, 23.685], [2.56, 1.687, 23.685], [4.983, 5.844, 23.685], [2.56, 4.458, 23.685], [4.983, 8.615, 23.685], [2.56, 7.23, 23.685], [4.983, 11.387, 23.685], [2.56, 10.001, 23.685], [4.983, 14.158, 23.685], [2.56, 12.772, 23.685]]}, "run_times": ["search of a film's placings with PET-MAD (94 atoms): 89 s on 16 vCPUs (AMD EPYC).", "r²SCAN+rVV10 relaxation of a slab, 5 runs (40 to 94 atoms): 47 to 409 s each on 16 vCPUs (AMD EPYC, Intel Xeon).", "r²SCAN+rVV10 levels of a slab (94 atoms): 89 s on 16 vCPUs (Intel Xeon)."]}